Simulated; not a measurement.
{"step": "MoCp2* → Mo(Cp)* + (Cp)*", "abbreviations": {"Cp": "cyclopentadienyl, C5H5"}, "face": "tetragonal MoSi₂(112)", "about": "Part of a network of reactions for the thermal atomic layer deposition of MoSi2 on itself. The slab was cut from the crystal at rev-vdW-DF2's lattice (a = 3.215, c = 7.867 Å), and is 8.3 Å thick, with its lowest 57% of atoms held and Si outermost. In rev-vdW-DF2 it had the lowest surface energy of 19 endings of 9 low-index faces that aren't polar, each in its smallest cell, at chemical potentials midway between those of the film's equilibria with its two neighbouring solids. In rev-vdW-DF2's tests of this slab with Cl, CO and an adatom, a finer k-mesh than the energies' moved an energy of adsorption by up to 0.02 eV (1.8%), a wider cell (where the site was the same) by 0.03 eV (2.3%), and more held layers by 0.09 eV (7.4%), where the percentages are of those energies' mean size. Its outer atoms shift off their symmetric places, in patterns that lie within 0.02 eV a cell of one another. The film is taken to be this form of the crystal, though it may grow in another, or be amorphous.", "method": "Plane-wave PAW DFT in our DFT code. rev-vdW-DF2 made the structures and vibrations, from starts that learned potentials proposed, and r²SCAN+rVV10, optB88-vdW and RPBE are single points on those structures. optB88-vdW is close kin to rev-vdW-DF2, so their agreement shows little, and RPBE has no dispersion, so it binds large fragments too weakly. A star marks what is adsorbed. Each fragment is alone in its cell on a clean face, where a film that grows is crowded and rough. Energies are electronic, with no zero-point energy unless they say so. The slab is Mo32Si80, with its lowest 64 atoms held, in a cell of 1.65 nm² by 25 Å, with a dipole correction. Its k-mesh is 2×2 shifted for structures and 2×2 shifted for energies, which are extrapolated from a Gaussian smearing of 0.2 eV. Each energy had a search for lower electronic states. rev-vdW-DF2's also tested for a magnet, and the other methods have spin only where it found one. Wavenumbers are with the slab held still, so by the reduced mass the stretch of a bond to one of its atoms is too low, by up to about half where that atom is much the lighter. Reactants and products are each at their lowest found, and apart, from runs that aren't among those timed here. Atoms count as bonded within 1.22 times the sum of their covalent radii plus 0.1 Å, and hollows of different stacking aren't told apart.", "search": "The learned potential PET-MAD began 32 scans, and refined the lowest, which it also tried at 24 other places. Another learned potential climbed from 32 copies of the lowest tops. DFT tried 2 of the lowest paths, and a lower one may exist. Moves between sites and conformers are taken to be faster than the step. One calculator jumped between all these structures, which is the likely cause of any warning on its trajectory's energy.", "known_errors": ["Against 15 barriers of small molecules on Ru, Rh, Ir and NiAl, derived from measurements (three are those of functionals that match molecular beams, one of them RPBE), the mean absolute error was 0.41 eV (46% of the mean size) in rev-vdW-DF2, 0.50 (55%) in r²SCAN+rVV10, 0.35 (39%) in optB88-vdW and 0.16 (18%) in RPBE. On average rev-vdW-DF2 put the 7 from the gas 0.56 eV (77%) too low, the 5 splittings on the surface 0.29 eV (31%) too low and the 3 recombinations 0.28 eV (22%) too high. In rev-vdW-DF2, 29 differences between them of over 0.2 eV (0.87 on average) were 58% off, and 86% had the right sign. So rev-vdW-DF2 missed our pass mark (0.2 eV and 25%, with differences under 50% off and 85% right in sign). RPBE met it. Trends between faces are barely tested. No measured case had a halogen, a precursor or a large ligand, or was on Mo or a silicide.", "In all 26 whole reactions that were checked against tabulated enthalpies (of metal halides, carbonyls and RuO₄), all four methods put the way from the gaseous precursor to the film too far uphill, by a mean 1.6 to 1.9 eV a molecule (47% to 57% of the mean size). Their spread doesn't show this error, and how it's shared among the steps is unknown.", "A random 162 steps were searched again on PET-MAD alone, about three times as hard and from another seed. In rev-vdW-DF2 its top was over 0.1 eV lower (about 14% of a typical barrier) in 24, and that much higher in 11. Only 10 of the lower ones were converged saddles that lead to the products, and those were at most 0.5 eV lower.", "As a test of the program alone, VASP made r²SCAN+rVV10 single points on the same structures for 1099 steps of smaller fragments without spin. Its barriers differed from our DFT code's by a mean 0.004 eV (0.6% of their mean size), and by at most 0.03."], "outcome": "The top is a saddle that was converged on DFT's forces, with a negative curvature along its mode. DFT relaxations from its two sides gave the structures before and after it. Those could stop at 0.05 eV/Å, so either may be a shelf and no true minimum. The saddle's mode hardly changes the reacting Mo–C distance, so it's mainly another motion, such as a turn, a slide or an approach to the slab.", "top_above_the_reactants_eV": {"rev-vdW-DF2": 0.35, "r²SCAN+rVV10": 0.41, "optB88-vdW": 0.35, "RPBE": 0.25, "range": "0.16 eV, 47% of their mean size (0.06 eV without RPBE)"}, "reaction_energy_eV": {"rev-vdW-DF2": -1.89, "r²SCAN+rVV10": -1.99, "optB88-vdW": -1.82, "RPBE": -2.09, "range": "0.27 eV, 14% of their mean size (0.17 eV without RPBE)", "signs": "agree"}, "rates": {"about": "By transition-state theory, at kT/h over the highest in free energy of the top and the two sides, with no tunnelling, diffusion or count of equivalent paths. Where two fragments meet, a constant is per site, and is to be multiplied by both coverages. The adsorbate's atoms vibrate harmonically on a rigid slab, with imaginary modes and those under 50 cm⁻¹ raised to that, which understates the entropy of what is loosely bound.", "°C": [200, 300, 400], "forward": {"rev-vdW-DF2_zero_point_change_to_the_top_eV": -0.04, "rev-vdW-DF2_prefactor_over_the_top_at_300_°C_per_s": "1.3e+13", "log10_rate_constant_per_s": {"rev-vdW-DF2": [9.7, 10.3, 10.8], "r²SCAN+rVV10": [9.1, 9.8, 10.3], "optB88-vdW": [9.7, 10.4, 10.8], "RPBE": [10.8, 11.2, 11.5], "range": [1.7, 1.4, 1.2], "range_without_RPBE": [0.6, 0.6, 0.5]}}, "backward": {"rev-vdW-DF2_zero_point_change_to_the_top_eV": -0.08, "rev-vdW-DF2_prefactor_over_the_top_at_300_°C_per_s": "1.6e+14", "log10_rate_constant_per_s": {"rev-vdW-DF2": [-9.0, -4.8, -1.9], "r²SCAN+rVV10": [-10.7, -6.2, -3.1], "optB88-vdW": [-8.2, -4.2, -1.3], "RPBE": [-10.0, -5.6, -2.6], "range": [2.5, 2.0, 1.8], "range_without_RPBE": [2.5, 2.0, 1.8]}}}, "in_rev-vdW-DF2": {"apart": {"MoCp2*": "Mo to 2 Mo and 5 Si; C to 1 Si (×2)", "Mo(Cp)*": "Mo to 2 Mo and 5 Si", "(Cp)*": "C to 1 Si (×3)"}, "along_the_path": {"before": {"eV_against_the_top_on_the_structures_mesh": -0.33, "parting_Mo1–C18_Å": 2.52, "bonded": "Mo to 2 Mo and 5 Si; C to 1 Si (×2)"}, "top": {"eV_against_the_top_on_the_structures_mesh": 0.0, "parting_Mo1–C18_Å": 2.69, "bonded": "Mo to 2 Mo and 5 Si; C to 1 Si (×3)"}, "after": {"eV_against_the_top_on_the_structures_mesh": -0.26, "parting_Mo1–C18_Å": 3.03, "bonded": "Mo to 2 Mo and 5 Si; C to 1 Si (×2)"}}, "at_the_top": {"bonds_to_the_slab_Å": {"Mo1–Si(s)": [2.48, 2.49, 2.54, 2.58, 2.6], "Mo1–Mo(s)": [3.17, 3.25], "C6–Si(s)": [2.11], "C12–Si(s)": [2.33], "C14–Si(s)": [2.37]}, "own_bonds_Å": {"Mo1–C4": 2.41, "C2–C4": 1.41, "C4–C6": 1.48, "C6–C8": 1.44, "C2–C10": 1.42, "C8–C10": 1.39, "C12–C14": 1.45, "C14–C16": 1.42, "Mo1–C18": 2.69, "C16–C18": 1.43, "C12–C20": 1.41, "C18–C20": 1.42}, "bader_charge_e": -0.55, "bader_charges_e": {"Mo1": 0.39, "C2": -0.07, "C4": -0.2, "C6": -0.39, "C8": -0.04, "C10": -0.03, "C12": -0.2, "C14": -0.17, "C16": -0.1, "C18": -0.14, "C20": -0.03}, "work_function_eV": {"clean": 4.59, "with_it": 4.19}, "d_band_centre_of_the_bonded_atoms_when_clean_eV": -0.28, "largest_move_of_a_slab_atom_Å": 0.36, "wavenumbers_cm-1": "149i 57 66 82 99 116 127 131 156 169 181 183 224 241 298 534 565 580 584 648 680 692 739 759 787 789 799 813 818 825 835 841 891 957 985 992 1006 1048 1051 1058 1069 1095 1101 1235 1238 1295 1328 1339 1357 1393 1400 1410 1458 3055 3093 3094 3112 3112 3125 3126 3129 3138 3148", "structure_Å": "Mo1 0.00 0.00 0.79; C2 1.54 0.91 3.02; H3 0.78 1.59 3.40; C4 1.37 -0.46 2.71; H5 0.62 -1.11 3.15; C6 2.69 -0.95 2.26; H7 2.98 -2.00 2.39; C8 3.61 0.15 2.43; H9 4.66 0.12 2.16; C10 2.90 1.27 2.82; H11 3.30 2.28 2.91; C12 -4.03 -0.35 2.34; H13 -5.12 -0.25 2.35; C14 -3.30 -1.60 2.25; H15 -3.75 -2.59 2.19; C16 -1.94 -1.32 2.53; H17 -1.19 -2.09 2.68; C18 -1.82 0.08 2.77; H19 -0.98 0.59 3.22; C20 -3.10 0.67 2.64; H21 -3.33 1.73 2.74; Si(s) 0.09 -0.04 -1.75; Mo(s) 0.89 -2.46 -1.14; Mo(s) -2.36 0.73 -1.19; Si(s) 1.69 1.54 -0.45; Si(s) -1.51 -1.58 -0.40; Si(s) 2.37 -0.82 0.18; Si(s) -0.73 2.25 0.05; Si(s) -3.96 -0.91 0.08"}}, "notes": ["Whatever has over nine atoms other than H is in a wider cell than the rest. Each energy is taken against its own cell's clean slab."], "notes_on_the_results": {"doubts": ["(Cp)* moves an atom of the slab by 1.29 Å, so it doesn't simply lie on the face as that was cut."]}, "run_times": ["a search for a fragment's poses with the learned potential PET-MAD (133 atoms): 2,287 s on 16 vCPUs (Intel Xeon).", "a search for a step's saddles with the learned potential PET-MAD (133 atoms): 6,242 s on 16 vCPUs (Intel Xeon).", "rev-vdW-DF2 search for a saddle and its ends in our DFT code, with the learned potential PET-MAD choosing the steps, 2 runs (133 atoms): 653 to 4,590 s each on 16 vCPUs (AMD EPYC, Intel Xeon).", "rev-vdW-DF2 relaxation of a slab in our DFT code (112 atoms): 64 s on 16 vCPUs (AMD EPYC).", "rev-vdW-DF2 single point on a slab in our DFT code, with a search for lower electronic states, 3 runs (112 to 133 atoms): 43 to 250 s each on 16 vCPUs (AMD EPYC).", "r²SCAN+rVV10 single point on a slab in our DFT code, with a search for lower electronic states, 2 runs (112 to 133 atoms): 103 to 109 s each on 16 vCPUs (AMD EPYC).", "optB88-vdW single point on a slab in our DFT code, with a search for lower electronic states, 2 runs (112 to 133 atoms): 40 to 51 s each on 16 vCPUs (AMD EPYC, Intel Xeon).", "RPBE single point on a slab in our DFT code, with a search for lower electronic states, 2 runs (112 to 133 atoms): 31 to 82 s each on 16 vCPUs (AMD EPYC, Intel Xeon).", "searches for saddles and their ends with a learned potential, and not DFT (133 atoms): 46 s on one shared H100.", "rev-vdW-DF2 force constants of an adsorbate by finite differences in our DFT code, 4 runs (133 atoms): 631 to 1,025 s each on 16 vCPUs (AMD EPYC, Intel Xeon)."]}